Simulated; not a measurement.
{"formula": "Y8BiSb3Te4", "space_group": "R-3m", "property": "orbital make-up of the electronic states", "method": {"name": "r²SCAN+rVV10, with Löwdin's projections of the states", "program": "our DFT code", "known_error": "In our tests on 61 crystals, our DFT code and VASP agreed within 0.05 eV on a centre and 1 point on a share nine times in ten, but another choice of orbitals often changes a share by 10 to 60% of itself, and typically moves a centre by 0.1 eV, or by 0.3 for an early metal's d and 0.7 for a metal's p."}, "notes": ["Our DFT code projects the states on free atoms' orbitals, made orthogonal by Löwdin's method, and our own script averages over energy, so counts and shares are approximate.", "A shell's centre is the mean energy of the middle 80% of its filled states, over all its element's atoms, and its marks are the means around their 10% and 90% points. Its count includes its share of the bonds, so a formally empty shell has one too.", "Energies are from the Fermi level, and states are counted down to −17 eV. A shell may have gaps between its marks, so its centre is a mean and needn't be a level. Weight in a distant band can pull a mark far out, and the centre too.", "Densities of states are of both spins, and are converged to about 5%, except beside narrow peaks and in dips. Those at the Fermi level are averaged over about 0.1 eV, so beside a steep edge they take in its tail.", "The rest of the states lies in shells that aren't named, such as most elements' outer s, or in no orbital, as between the atoms. Most metals' empty p shells aren't projected on, so their neighbours' counts and shares take in part of that weight.", "The d shell of Y is wide enough to take in part of the neighbours' states, so its weight in the filled states and at the Fermi level can be too high.", "These states are calculated without spin–orbit coupling, which would split Bi 6p, Sb 5p and Te 5p."], "values": {"filled_shells": {"Y 4d": {"electrons_per_atom": 2.1, "centre_eV": null, "lower_mark_eV": null, "upper_mark_eV": -0.4}, "Bi 6s": {"electrons_per_atom": 1.6, "centre_eV": -11.6, "lower_mark_eV": -11.6, "upper_mark_eV": -11.2}, "Bi 6p": {"electrons_per_atom": 3.9, "centre_eV": -2.95, "lower_mark_eV": -4.6, "upper_mark_eV": -2.1}, "Sb 5s": {"electrons_per_atom": 1.5, "centre_eV": -10.04, "lower_mark_eV": -10.3, "upper_mark_eV": -9.4}, "Sb 5p": {"electrons_per_atom": 3.9, "centre_eV": -3.1, "lower_mark_eV": -4.6, "upper_mark_eV": -2.2}, "Te 5s": {"electrons_per_atom": 1.6, "centre_eV": -12.78, "lower_mark_eV": -13.1, "upper_mark_eV": -12.4}, "Te 5p": {"electrons_per_atom": 4.6, "centre_eV": -4.46, "lower_mark_eV": -5.5, "upper_mark_eV": -3.1}}, "states_at_the_fermi_level_per_eV_per_atom": 0.38, "mean_states_per_eV_per_atom_in_ranges_from_the_fermi_level": {"−1.5 to 0 eV": 0.17, "−0.3 to 0 eV": 0.36, "0 to 0.3 eV": 0.39, "0 to 1.5 eV": 0.73}, "shares_at_the_fermi_level_percent": {"Y 4d": 83, "Te 5p": 5, "Sb 5p": 4, "Bi 6p": 2, "the rest": 6}, "states_at_the_fermi_level_per_eV_per_atom_of_its_element": {"Y 4d": 0.63, "Bi 6s": 0.004, "Bi 6p": 0.097, "Sb 5s": 0.005, "Sb 5p": 0.076, "Te 5s": 0.005, "Te 5p": 0.075}}, "structure": {"cell": {"a": 8.742, "c": 21.37}, "sites": [["Y", "6c", 0, 0, 0.2537], ["Y", "18h", 0.1647, 0.8353, 0.5862], ["Bi", "3a", 0, 0, 0], ["Sb", "9e", 0.5, 0, 0], ["Te", "3b", 0, 0, 0.5], ["Te", "9d", 0.5, 0, 0.5]], "relaxed_in": "r²SCAN+rVV10", "starting_structure": "a calculated one from the Alexandria database"}, "ground_state": {"method": "r²SCAN+rVV10", "program": "our DFT code", "energy_above_hull_meV_per_atom": 3, "magnetic_order": "none"}, "notes_on_the_results": {"notes": ["Part of Y 4d lies far down, among the s bands, which pull its lower mark down to −8.6 eV, and can pull its centre too, which comes out at −3.29 eV, so neither is given as a value.", "Within 1.5 eV of the Fermi level the density of states, per eV and atom and averaged over about 0.1 eV, is highest (1.22) at +1.45 eV. Within 1.5 eV of the Fermi level it is lowest (0.030) at −1.35 eV."]}, "run_times": {"this_property": ["Our DFT code, r²SCAN+rVV10 single point with density of states (16 atoms, 5×5×5 k-mesh, 9×9×9 k-mesh for the density of states): 48 s on 16 vCPUs (AMD EPYC)."]}}